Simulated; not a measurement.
{"formula": "SiAsTe3", "space_group": "R-3", "property": "point defect", "of": {"defect": "Te vacancy"}, "method": {"name": "r²SCAN+rVV10 supercell at one k-point, searched from several starting structures in PBEsol, corrected for its size, and set against HSE06's band edges", "program": "VASP 6.6.1, with our DFT code for the band edges and the permittivity, and pydefect 0.10.1 for the correction", "known_error": "Seven anion vacancies' levels were 0.6 eV from measured ones on average; formation energies were 0.5 eV off for Schottky and Frenkel pairs, nearly all in halides, and a like calculation of neutral oxygen vacancies was 0.8 eV off."}, "notes": ["Charges from +2 to −4 were calculated, in a supercell of 50 atoms whose images lie 10.7 Å apart. There, at one mean-value k-point, away from Γ, VASP relaxed 22 defect structures with PBEsol, and then, with r²SCAN+rVV10, the best at each charge that the defect held. A relaxation stops, often at its first step in the second functional, once it is predicted to gain under 4 meV more in the first or 8 meV in the second, and that gain is counted. One that runs out of steps may have up to 50 meV left. The size correction (after Kumagai and Oba) uses a static permittivity of 12 to 66 by axis.", "The remaining notes are on the crystal's structure and ground state.", "Without spin–orbit coupling, a narrow gap in r²SCAN+rVV10 of a compound of Sb, Te, Hg or Tl can be too wide as well as too narrow.", "With spin–orbit coupling a gap in r²SCAN+rVV10 is usually too narrow, so it needn't be nearer the real one than the gap without."], "caution": "Some of these results are doubtful; see the notes after them.", "structure": {"cell": {"a": 6.964, "c": 21.235}, "sites": [["Si", "6c", 0, 0, 0.0537], ["As", "6c", 0, 0, 0.3317], ["Te", "18f", 0.0026, 0.3488, 0.9127]], "relaxed_in": "r²SCAN+rVV10", "starting_structure": "a guess, made by putting other elements into another crystal's structure, and relaxing or resizing it with learned potentials"}, "values": {"host_band_gap_eV": 1.03, "stable_charges": null, "transition_levels": [{"charges": "-3/-4", "above_valence_band_eV": null, "below_conduction_band_eV": null}], "formation_energy_with_fermi_level_at_valence_band_top_eV": {"-3": null, "-4": 2.67}, "formation_energy_with_fermi_level_in_mid_gap_eV": 0.62, "growth_for_these_energies": {"favours_the_defect": "most", "chemical_potentials_from_elements_at_0_K_eV": {"Te": 0.0}, "in_equilibrium_with": ["elemental Te"]}}, "ground_state": {"method": "r²SCAN+rVV10", "program": "our DFT code", "energy_above_hull_meV_per_atom": 2, "magnetic_order": "none"}, "notes_on_the_results": {"notes": ["Aligned by the mean electrostatic potential, HSE06's valence-band top lies 0.15 eV below r²SCAN+rVV10's, and its conduction-band bottom 0.11 eV above r²SCAN+rVV10's, whose gap is 0.77 eV with the supercell's settings. These values leave out spin–orbit coupling, which narrows the ground state's gap by 0.11 eV. Unless it is said below, a deep level stays put while those edges move, so its depth changes by that edge's shift.", "At a charge of 0, its nearest Si (at first 2.52 Å away) moves about 0.5 Å inwards, and its 2 nearest As (at first 2.90 to 2.97 Å away) move about 0.2 Å outwards. At a charge of +2, its nearest Si (at first 2.52 Å away) moves about 0.95 Å outwards, and its 2 nearest As (at first 2.90 to 2.97 Å away) move about 0.25 Å outwards, and one Si and one Te have formed a bond of 2.66 Å. At a charge of −4, one As atom nearby moves 2.9 Å, into the empty site, and then has 1 Si at 2.28 Å and 1 As at 2.43 Å.", "At a charge of −2 it or the atoms near it can rearrange, but the best such structure that was found misses being stable by 0.50 eV where it comes nearest: its nearest Si (at first 2.52 Å away) moves about 0.4 Å inwards, and its 2 nearest As (at first 2.90 to 2.97 Å away) move by 0.3 to 0.5 Å inwards, and two As have formed a bond of 2.75 Å.", "These energies put the crystal 2 meV per atom above its competing phases of other formulas, which is within the functional's error, so it is taken as level with them, which narrows the chemical potentials' range or fixes them.", "These further numbers aren't settled. States at a charge of −1 and −3 aren't counted, since a carrier might trap itself more deeply. If they are counted, then by r²SCAN+rVV10's own states, at +2, +1, 0, −1, −2, −3 and −4, (0/−3) lies 0.25 eV above the valence-band top, the metastable (−1/−2) lies 0.33 eV above the valence-band top and (−3/−4) lies 0.43 eV above the valence-band top.", "Whether a charge more positive than −3 is stable isn't known, since that turns on an energy that this method can't give.", "These numbers aren't settled, and are only for information. The charges that came out stable are +2, 0 and −4. With the Fermi level at the valence-band top, the formation energy came out at 1.42 eV at a charge of +2, 2.12 eV at +1, 1.49 eV at 0, 2.58 eV at −2 and 2.59 eV or less at −3. A bound isn't a run's energy, but that of the next charge with a weakly bound carrier added. Counted from the valence-band top, the runs put the level (+2/0) at 0.04 eV and the level (0/−4) at 0.30 eV.", "With the Fermi level less than 0.36 eV below the conduction-band bottom its energy is below zero, so it would form until it had pushed the Fermi level back.", "The size correction reaches 1.6 eV, so the energy at a charge of −4 is less sure. Only the nearest neighbours are listed, so longer bonds may be left out."]}, "run_times": {"this_property": ["Our DFT code, r²SCAN single point, 2 runs (10 atoms): 8 s (50 k-points) and 16 s (162 k-points) on 4 vCPUs (AMD EPYC).", "Our DFT code, r²SCAN single point with band energies, 2 runs (10 atoms, 98 k-points): 9 s (bands at 89 k-points) and 10 s (bands at 67 k-points) on 16 vCPUs (AMD EPYC).", "Our DFT code, r²SCAN single point with band energies, 3 runs (10 atoms): from 6 s (81 k-points, bands at 4 k-points) to 18 s (98 k-points, bands at 45 k-points) on 4 vCPUs (AMD EPYC), summing to 37 s.", "Our DFT code, HSE06 single point with band energies (10 atoms, 4×4×4 k-mesh, bands at 2 k-points): 3.4 min on 16 vCPUs (Intel Xeon).", "Our DFT code, r²SCAN DFPT Γ-point phonons, permittivity and Born charges with their ground state (10 atoms, 98 k-points, further k-points of its own for the field's response): 1.9 min on 16 vCPUs (AMD EPYC).", "pydefect, finite-size charge corrections, 25 runs: 2 to 3 s each on 4 vCPUs, summing to 63 s.", "Its runs, timed or not, include those on the perfect crystal, and any on an element, but not those behind its hull of competing phases."]}}